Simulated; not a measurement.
{"formula": "Pd4CuIn", "space_group": "C2/m", "property": "plasma frequency and Fermi velocity", "method": {"name": "r²SCAN", "program": "The DFT code and BoltzTraP2 26.3.1", "known_error": "In our tests on 28 metals, its plasma frequencies missed the measured ones by 13% in the median and were mostly too high, most of all in the magnets Fe and FeSn, at 1.7 and 2.6 times the measured."}, "notes": ["BoltzTraP2 interpolated the bands from 1690 irreducible k-points. The sums over the Fermi surface are at 300 K, without spin–orbit coupling. The plasma frequency is Drude's, unscreened. All electrons are taken to have one mean free path λ, which isn't calculated. Correlations that make electrons heavier are left out."], "structure": {"cell": {"a": 8.884, "b": 3.808, "c": 5.664, "beta": 108.48}, "sites": [["Pd", "4i", 0.3333, 0, 0.161], ["Pd", "4i", 0.3395, 0, 0.677], ["Cu", "2a", 0, 0, 0], ["In", "2c", 0, 0, 0.5]], "relaxed_in": "r²SCAN", "starting_structure": "a calculated one from the Alexandria database"}, "values": {"plasma_frequency_eV": 5.96, "rms_fermi_velocity_1e5_m_per_s": 7.57, "resistivity_times_mean_free_path_1e-16_ohm_m2": 10.8, "lowest_plasma_frequency_eV": 5.72, "highest_plasma_frequency_eV": 6.11, "resistivity_times_mean_free_path_along_best_axis_1e-16_ohm_m2": 9.89, "resistivity_times_mean_free_path_along_worst_axis_1e-16_ohm_m2": 11.6}, "ground_state": {"method": "r²SCAN", "program": "dft", "energy_above_hull_meV_per_atom": 54, "magnetic_order": "none"}, "notes_on_the_results": {"notes": ["The plasma frequency is 6.11 eV at 9° from the normal to the ab plane, 6.06 along b and 5.72 at 9° from a, with a root mean square of 5.96. On their own k-mesh, these sums have 0.36 states per eV and atom at the Fermi level.", "The resistivity times λ is 9.89 × 10⁻¹⁶ Ω m² at 7° from c, 11.2 along b and 11.6 at 7° from the normal to the bc plane, with a harmonic mean of 10.8."]}, "run_times": {"this_property": ["r²SCAN single point with band energies (6 atoms, 480 k-points, bands at 262 k-points): 25 s on 4 vCPUs (AMD EPYC).", "r²SCAN single point with band energies, 5 runs (6 atoms, 480 k-points): from 10 s (bands at 320 k-points) to 17 s (bands at 614 k-points) on 16 vCPUs (AMD EPYC), summing to 66 s.", "BoltzTraP2, band interpolation and Boltzmann transport, 3 runs (6 atoms, 5 bands): from 14 s (614 irreducible k-points) to 28 s (1,690 irreducible k-points) on 4 vCPUs (AMD EPYC), summing to 58 s.", "Together these used 23 vCPU-minutes."]}}